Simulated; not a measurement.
{"formula": "Sc3ZnGa2", "space_group": "P-3m1", "property": "magnetic ground state among collinear orders", "method": {"name": "r²SCAN", "program": "dft", "known_error": "On metals with no moment on V to Ni or in an f shell in our tests, it told rightly whether a magnet has a net moment or is an antiferromagnet in 4 of 7, gave moments to 7 of 18 that have no magnetic order, and made weak magnets' moments several times too large. Its competing phases and elements may have used any of our builds. Put on one zero, their energies agreed within 0.13 meV per atom in nine of ten, but about one magnetic run in fifty ended in another state."}, "structure": {"cell": {"a": 4.714, "c": 11.551}, "sites": [["Sc", "2c", 0, 0, 0.2504], ["Sc", "2d", "1/3", "2/3", 0.0824], ["Sc", "2d", "1/3", "2/3", 0.5819], ["Zn", "2d", "1/3", "2/3", 0.3321], ["Ga", "1a", 0, 0, 0], ["Ga", "1b", 0, 0, 0.5], ["Ga", "2d", "1/3", "2/3", 0.8274]], "relaxed_in": "r²SCAN", "starting_structure": "a calculated one from the Alexandria database"}, "values": {"magnetic_order": "none", "kind_of_order_is_decided_in_this_method": true, "net_moment_μB_per_formula_unit": 0.0}, "ground_state": {"method": "r²SCAN", "program": "dft", "energy_above_hull_meV_per_atom": 22}, "notes_on_the_results": {"notes": ["No lower state came from starting with parallel or opposed spins. The first, coarse run had moments, which died in the relaxation."]}}